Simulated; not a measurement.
{"formula": "KSrZnF6", "space_group": "Imma", "property": "magnetic ordering temperature, exchange couplings and magnons", "method": {"name": "r²SCAN linear response, with a classical Monte Carlo", "program": "The DFT code and UppASD 6.0.2", "known_error": "Our tests had too few crystals with such spins to give its error."}, "notes": ["These values belong to the calculated collinear order, which may well not be the real one, and another order would have others.", "The spins are turned slightly, with all the electrons free to relax, and the energy is mapped on E = −Σ J e·e over pairs of unit vectors, so a positive J favours parallel spins.", "The response is on a k-mesh of 108 points, with 192 empty bands and a smearing of 0.05 eV.", "The Curie–Weiss temperature is much rougher than an ordering temperature, and can have the wrong sign where couplings compete.", "An element's sites are numbered as they come in the structure.", "The remaining notes are on the crystal's structure and ground state.", "r²SCAN can choose the wrong magnetic order, or give one to a crystal that really has none."], "caution": "Some of these results are doubtful; see the notes after them.", "values": {"neel_temperature_K": null}, "structure": {"cell": {"a": 7.638, "b": 7.721, "c": 9.646}, "sites": [["K", "4e", 0, 0.25, 0.5879], ["Sr", "4a", 0, 0, 0], ["Zn", "4c", 0.25, 0.25, 0.25], ["F", "4e", 0, 0.25, 0.1695], ["F", "4e", 0, 0.25, 0.8579], ["F", "16j", 0.2053, 0.0793, 0.383]], "relaxed_in": "r²SCAN", "starting_structure": "a calculated one from the Alexandria database"}, "ground_state": {"method": "r²SCAN", "program": "dft", "energy_above_hull_meV_per_atom": 40, "magnetic_order": "antiferromagnetic"}, "notes_on_the_results": {"notes": ["None of the figures below is given as a value, since its spins lie on molecules or small clusters, whose atoms turn together, and the model takes each atom for a spin of its own.", "In this calculation it is an insulator. Its spins are Zn 0.43 and F3 0.12 μB, with what they induce around them.", "The chief couplings in meV, each with the first atom's number of such neighbours and how their spins lie: Zn–F3 +66.7 (4 at 1.87 Å, parallel); F3–F3 +5.4 (1 at 2.57 Å, opposed), +7.1 (1 at 2.64 Å, parallel), +8.8 (1 at 2.65 Å, parallel), +0.03 (1 at 3.14 Å, opposed), +7.1 (1 at 3.74 Å, parallel).", "All of one atom's couplings add up to: Zn +284, F3 +88.3 meV. In such a sum each counts as positive where it favours this order. The model fades them out between 7 and 14 Å, and each sum is of the faded ones, though the chief couplings are given whole. In the model, parallel spins lie 1.9 meV per spin above this order, with the structure held.", "In the model this order is stable against every small turn, so no spiral, canting or other order lies lower.", "In a classical Monte Carlo (UppASD) it orders at 17 K, against 588 K in mean field. In one direction its order has next to no stiffness, since its layers or chains are hardly coupled or since couplings cancel, and a lone layer or chain of such spins never quite orders. So the Monte Carlo's figure is only an estimate: the temperature at which the order spreads across the finite sample that was simulated, or across one of its layers. Whether and where the real crystal orders would depend on its anisotropy and on quantum fluctuations, which are left out. The Curie–Weiss temperature is +422 K for these classical spins.", "Magnons, by UppASD's linear spin-wave theory without anisotropy: their band is 2410 meV wide, and long waves travel at 15 km/s in the fastest direction and 3.1 in the slowest. The highest magnons lie above this calculation's gap of about 0.62 eV, though the theory assumes that they lie far below the electrons' own excitations. So their bandwidth may be far too high.", "With the same couplings, quantum spins that all had one S would have mean-field and Curie–Weiss temperatures (S + 1)/S times as large as these classical ones. But the model's moments differ in size, and if the real spins do too, no such factor holds.", "The remaining notes are on the crystal's structure and ground state.", "Where a spin is spread over several atoms, as here, the gap in r²SCAN was typically about half of HSE06's in our tests."]}, "run_times": {"this_property": ["r²SCAN single point (18 atoms, 4×4×4 k-mesh, spin-polarised, light settings): 9 s on 16 vCPUs (Intel Xeon).", "r²SCAN single point with exchange couplings (18 atoms, 108 k-points, spin-polarised): 12 min on 16 vCPUs (Intel Xeon).", "UppASD, classical Heisenberg Monte Carlo temperature scan with the model's ground state and spin waves (10 spins and 1,994 couplings per cell, supercells of some thousands of spins): 22 s on 16 vCPUs (Intel Xeon).", "Together these used 3.3 vCPU-hours."]}}